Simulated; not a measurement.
{"property": "binding energies and charge levels of a defect pair", "host": "hafnon, HfSiO₄", "formula": "HfSiO4", "space_group": "I4_1/amd", "defect": "Al on a site of Si next to Y on a site of Hf", "symbol": "Al_Si–Y_Hf", "method": "The defects' values and the gaps are calculated by DFT, and not measured. The main ones are the hybrid HSE06's, with PBE0's and r²SCAN's beside them where those were obtained. The program is the DFT code, a plane-wave PAW code, at 420 eV, with one mean-value k-point in each supercell. In every functional the cell is held at r²SCAN's lattice, and the host's sites and the distances between them are r²SCAN's. At each charge r²SCAN relaxed many starts in the small cell (sites, bonds made or broken, spins and random moves), and the best of those in the main cell. HSE06 then relaxed the best few at the charges that might be stable, with further starts where a carrier might settle on one atom. PBE0, whose gap is wider, relaxed HSE06's lowest states again. Charged cells have Kumagai and Oba's correction (Phys. Rev. B 89, 195205), by our own code, with the static permittivity. Band edges are the perfect crystal's in the same functional, a hybrid's from a coarse mesh plus r²SCAN's change to a fine one, and they aren't shifted to the measured gap. As a check of the size, r²SCAN's lowest structures were relaxed again in the large cell. There is no spin–orbit coupling, dispersion term or vibrational energy. Each run's spin is collinear and fixed. Open shells with no net spin were tried only on dangling bonds in a covalent crystal, or where some moments had turned over by themselves. Holes on separate anions were mostly tried only with parallel spins, so their net spin is undecided.", "known_error": "Against 60 measured levels of pairs, most of them in Si and none a deep one in an oxide, this method's HSE06 missed by 0.09 eV on average and by at most 0.42, so close levels or spins may be in the wrong order, and 14 of the 60 came out metastable or at or beyond a band's edge. Against 18 measured binding energies HSE06 missed by 0.21 eV on average and by at most 0.74, nearly always binding too strongly. Other functionals' values weren't checked against measurements. Levels in wide-gap oxides and nitrides are probably less sure, since they move with the share of exact exchange. The large cell moved about 95% of r²SCAN's levels and bindings by 0.09 eV or less, though it tends to move a layered host's further. Searching 61 defects again, with three times the random moves, found a lower state in HSE06 for 5 of them, by 0.2 to 0.5 eV, and at 7 of 183 stable charges.", "definitions": "The two parts are nearest neighbours of their kinds of site, and an interstitial lies beside its partner or on an atom beside it. A binding energy is the separate parts' energy less the pair's, so it's positive where they attract. At a fixed charge the parts share it in the cheapest way that their counted states allow, which may leave a hole (h⁺) or an electron (e⁻) to the crystal. At a given Fermi level each has its own stable charge, and electrons come and go at that level. A neutral defect is the lowest of its neutral state and its charged ones with their carriers given to the crystal, at the band's edge or self-trapped. Each charge has the lowest sites, shape and spin that were found for it, so a level may join states on unlike sites. Levels are thermodynamic. Stable charges, structures and unlabelled values are HSE06's. A level at or just beyond an edge is of a localised state, and may lie inside the real gap, above all where HSE06's is too narrow. Another functional's values are for the same charges, from its own valence band, and may lie outside its own gap. They're left out where no such state was obtained in it, or its lowest isn't counted. A state isn't counted if a carrier has over 30% of its weight spread on the far half of the atoms, so shallow, hydrogen-like levels are missing, and such a donor or acceptor shows as charged across the gap. Nor is one in which the host breaks down at an extreme charge, by joining its anions with more holes than the parts bring or by further atoms leaving their sites, though most that have a milder charge's shape do count, as do most pairs with v_O at +2. Such states weren't searched in full. A state's energy is its cell's less the perfect cell's, with its electrons exchanged at the valence band's top and no reservoir for its atoms. Its nearest atoms are in Å from its middle. An atom's moment is the spin in its share of the cell, which can be a neighbour's dangling bond's. A small v is a vacancy.", "notes_with_values_in_HSE06_unless_they_name_another_method": ["Some of these results are doubtful; see the notes after them."], "band_gap_eV": {"HSE06": 7.24, "PBE0": 8.02, "r2SCAN": 6.0}, "binding_energies": {"at_fixed_charge": [{"reaction": "Al_Si(+1) + Y_Hf(0) → Al_Si–Y_Hf(+1)", "binding_eV": {"HSE06": 0.56, "PBE0": 0.57}}, {"reaction": "Al_Si(0) + Y_Hf(-1) → Al_Si–Y_Hf(-1)", "binding_eV": {"HSE06": 0.12, "PBE0": 0.13, "r2SCAN": -0.08, "r2SCAN_in_the_large_cell": -0.09}}, {"reaction": "Al_Si(-1) + Y_Hf(-1) → Al_Si–Y_Hf(-2)", "binding_eV": {"HSE06": -0.46, "PBE0": -0.46, "r2SCAN": -0.46, "r2SCAN_in_the_large_cell": -0.45}}], "by_fermi_level_in_HSE06": [{"fermi_level": "the valence band's top", "reaction": "Al_Si(+1) + Y_Hf(0) → Al_Si–Y_Hf(+1)", "doubt": "Undecided, since in HSE06 it would move by +0.9 eV with the rearranged states that aren't counted.", "binding_eV": {"HSE06": 0.56}}, {"fermi_level": "mid-gap", "reaction": "Al_Si(-1) + Y_Hf(-1) → Al_Si–Y_Hf(-2)", "binding_eV": {"HSE06": -0.46}}, {"fermi_level": "the conduction band's bottom", "reaction": "Al_Si(-1) + Y_Hf(-1) → Al_Si–Y_Hf(-2)", "binding_eV": {"HSE06": -0.46}}], "between_neutral_defects_in_HSE06": {"binding_eV": {"HSE06": 0.25}, "with_their_carriers_in_the_crystal": []}, "further_apart_in_r2SCAN": {"charge": -2, "about": "Some pairings beyond nearest neighbours, on the nearest pair's kinds of site, each relaxed once at its spin, with no search. A negative energy means that it's bound more strongly.", "pairings": [{"sites_apart_Å": 4.65, "energy_above_the_nearest_pair_eV": {"r2SCAN": -0.26}}]}}, "stable_charges_in_HSE06": [1, -1, -2], "charge_transition_levels": [{"transition": "(+1/-1)", "above_valence_band_eV": {"HSE06": 0.47, "PBE0": 0.85, "r2SCAN": -0.38, "r2SCAN_in_the_large_cell": -0.36}, "below_conduction_band_in_HSE06_eV": 6.77}, {"transition": "(-1/-2)", "above_valence_band_eV": {"HSE06": 1.22, "PBE0": 1.61, "r2SCAN": 0.53, "r2SCAN_in_the_large_cell": 0.53}, "below_conduction_band_in_HSE06_eV": 6.02}], "levels_of_metastable_charges_between": [{"transition": "(+1/0)", "above_valence_band_eV": {"HSE06": 0.5, "PBE0": 0.89}, "below_conduction_band_in_HSE06_eV": 6.74}, {"transition": "(0/-1)", "above_valence_band_eV": {"HSE06": 0.44, "PBE0": 0.82}, "below_conduction_band_in_HSE06_eV": 6.8}], "parts_alone": {"Al_Si": {"stable_charges_in_HSE06": [1, 0, -1], "charge_transition_levels": [{"transition": "(+1/0)", "above_valence_band_eV": {"HSE06": 0.19, "PBE0": 0.58}, "below_conduction_band_in_HSE06_eV": 7.05}, {"transition": "(0/-1)", "above_valence_band_eV": {"HSE06": 0.64, "PBE0": 1.03, "r2SCAN": 0.15, "r2SCAN_in_the_large_cell": 0.17}, "below_conduction_band_in_HSE06_eV": 6.6}]}, "Y_Hf": {"stable_charges_in_HSE06": [0, -1], "charge_transition_levels": [{"transition": "(0/-1)", "above_valence_band_eV": {"HSE06": 0.31, "PBE0": 0.68}, "below_conduction_band_in_HSE06_eV": 6.93}]}}, "states": [{"method": "HSE06", "charge": 2, "stable_for_fermi_levels_eV": null, "net_spin_μB": 2, "structure": "One Al lies 0.32 Å from a 4-fold site of Si, with 4 O at 1.66 to 1.82 Å. One Y lies on an 8-fold site of Hf, with 8 O at 2.18 to 2.58 Å. Those two atoms are 3.06 Å apart. Of the host's other atoms, these have drawn together: O–O from 2.83 to 1.45 Å. Of the host's other atoms, these have drawn apart: O–Hf from 2.26 to 3.06 Å. Its largest moments, in μB, are 0.82 on O and 0.67 on O.", "energy_eV": {"HSE06": 11975.296}, "of_which_Kumagai_Oba_correction_eV": 0.3}, {"method": "HSE06", "charge": 1, "stable_for_fermi_levels_eV": [0.0, 0.47], "net_spin_μB": 1, "structure": "One Al lies 0.32 Å from a 4-fold site of Si, with 4 O at 1.66 to 1.83 Å. One Y lies on an 8-fold site of Hf, with 8 O at 2.20 to 2.64 Å. Those two atoms are 3.11 Å apart. Of the host's other atoms, these have drawn together: O–O from 2.83 to 1.45 Å. Of the host's other atoms, these have drawn apart: O–Hf from 2.26 to 3.06 Å. Its largest moments, in μB, are 0.82 on O.", "energy_eV": {"HSE06": 11975.199}, "of_which_Kumagai_Oba_correction_eV": 0.075, "nearest_atoms": ["Al 0.09 0.09 1.55", "Y -0.09 -0.09 -1.55", "O 1.20 -0.07 0.33", "O -0.25 1.19 2.78", "O -1.45 -0.18 0.71", "O 0.56 -1.19 2.77", "O 2.07 -0.10 -1.96", "O -0.20 2.06 -1.06", "O -0.16 -2.26 -1.06", "O -2.33 -0.13 -1.81", "O -0.15 1.15 -3.50", "O -0.15 -1.37 -3.49", "O 1.58 -0.57 3.60", "Si -0.15 -0.11 -4.50"], "next_state_found": {"method": "HSE06", "higher_by_eV": {"HSE06": 0.08}, "net_spin_μB": 1, "structure": "One Al lies on a 4-fold site of Si, with 4 O at 1.67 to 1.86 Å. One Y lies on an 8-fold site of Hf, with 8 O at 2.19 to 2.43 Å. Those two atoms are 3.09 Å apart. Of the host's other atoms, these have drawn together: O–O from 2.83 to 1.45 Å. Of the host's other atoms, these have drawn apart: O–Hf from 2.26 to 3.17 Å. Its largest moments, in μB, are 0.84 on O."}}, {"method": "HSE06", "charge": 0, "stable_for_fermi_levels_eV": null, "net_spin_μB": 0, "structure": "One Al lies on a 4-fold site of Si, with 4 O at 1.69 to 1.88 Å. One Y lies on an 8-fold site of Hf, with 8 O at 2.22 to 2.38 Å. Those two atoms are 2.97 Å apart. Of the host's other atoms, these have drawn together: O–O from 2.83 to 1.45 Å. Of the host's other atoms, these have drawn apart: O–Hf from 2.26 to 3.11 Å.", "energy_eV": {"HSE06": 11975.703}, "of_which_Kumagai_Oba_correction_eV": 0}, {"method": "HSE06", "charge": -1, "stable_for_fermi_levels_eV": [0.47, 1.22], "net_spin_μB": 1, "structure": "One Al lies on a 4-fold site of Si, with 4 O at 1.70 to 1.79 Å. One Y lies on an 8-fold site of Hf, with 8 O at 2.17 to 2.40 Å. Those two atoms are 3.92 Å apart. Its largest moments, in μB, are 0.86 on O.", "energy_eV": {"HSE06": 11976.14}, "of_which_Kumagai_Oba_correction_eV": 0.198, "nearest_atoms": ["Al 1.80 0.00 0.79", "Y -1.80 0.00 -0.79", "O 2.91 0.00 -0.49", "O 1.61 -1.26 1.91", "O 1.62 1.27 1.91", "O 0.45 0.00 -0.40", "O -3.92 0.00 -0.38", "O -1.69 2.18 -1.15", "O -1.68 -2.18 -1.16", "O -2.97 0.00 -2.79", "O -1.69 -1.25 1.23", "O -1.69 1.25 1.23", "O -0.44 0.00 -2.77", "Hf 1.58 0.00 3.72"], "next_state_found": {"method": "HSE06", "higher_by_eV": {"HSE06": 0.14}, "net_spin_μB": 1, "structure": "One Al lies on a 4-fold site of Si, with 4 O at 1.68 to 1.80 Å. One Y lies on an 8-fold site of Hf, with 8 O at 2.20 to 2.46 Å. Those two atoms are 3.11 Å apart. Its largest moments, in μB, are 0.86 on O."}}, {"method": "HSE06", "charge": -2, "stable_for_fermi_levels_eV": [1.22, 7.24], "net_spin_μB": 0, "structure": "One Al lies on a 4-fold site of Si, with 4 O at 1.70 to 1.73 Å. One Y lies on an 8-fold site of Hf, with 8 O at 2.15 to 2.39 Å. Those two atoms are 3.65 Å apart.", "energy_eV": {"HSE06": 11977.361}, "of_which_Kumagai_Oba_correction_eV": 0.674, "nearest_atoms": ["Al 1.66 0.00 0.76", "Y -1.66 0.00 -0.76", "O 0.47 0.00 -0.46", "O 2.93 0.00 -0.40", "O 1.62 -1.25 1.95", "O 1.62 1.25 1.95", "O -1.70 2.19 -1.12", "O -1.70 -2.19 -1.13", "O -3.87 0.00 -0.35", "O -0.43 0.00 -2.79", "O -2.95 0.00 -2.76", "O -1.68 -1.26 1.28", "O -1.68 1.26 1.28", "Hf 1.60 0.00 -2.19"], "next_state_found": {"method": "HSE06", "higher_by_eV": {"HSE06": 0.06}, "net_spin_μB": 0, "structure": "One Al lies on a 4-fold site of Si, with 4 O at 1.71 to 1.73 Å. One Y lies on an 8-fold site of Hf, with 8 O at 2.23 to 2.39 Å. Those two atoms are 2.99 Å apart."}}], "search": {"charges_tried": [-6, -5, -4, -3, -2, -1, 0, 1, 2], "r2SCAN_relaxations_in_the_small_cell": 466, "r2SCAN_relaxations_in_the_main_cell": 47, "HSE06_relaxations": 44}, "host_crystal": {"lattice": "relaxed in r²SCAN", "primitive_cell_Å": ["3.2908 3.2908 2.9857", "-3.2908 -3.2908 2.9857", "3.2908 -3.2908 -2.9857"], "atoms_Å": ["Hf 0.0000 -1.6454 0.7464", "Hf 3.2908 -1.6454 2.2393", "Si 3.2908 -1.6454 -0.7464", "Si 0.0000 -1.6454 3.7321", "O 3.2908 -2.8605 -1.8219", "O 0.0000 -0.4302 4.8076", "O 1.2151 -1.6454 2.6566", "O 2.0756 -1.6454 0.3291", "O 0.0000 -3.7210 1.1637", "O 3.2908 0.4302 1.8219", "O -1.2151 -1.6454 2.6566", "O 4.5059 -1.6454 0.3291"], "static_permittivity_in_r2SCAN_xx_yy_zz": [11.6, 11.6, 11.6], "supercells": {"small": {"atoms": 96, "nearest_image_Å": 11.1}, "main": {"atoms": 180, "nearest_image_Å": 13.7, "matrix": [[3, 1, 1], [-1, 0, 2], [-2, -3, -2]], "k_point": [0.23, -0.23, 0.25]}, "large": {"atoms": 360, "nearest_image_Å": 15.9}}}, "notes_on_the_results": {"notes_with_values_in_HSE06_unless_they_name_another_method": ["Al_Si–Y_Hf(+1) has more bonds between the host's anions than at -2, so its further holes may be held by the rearranged host as much as by the defect.", "Al_Si–Y_Hf(0) has another spin within 0.1 eV, so its spin is undecided.", "Al_Si–Y_Hf(+1) has a state in which atoms of the host have joined or left their sites to take the further holes, which isn't counted. It would lie under the less positive charges for a Fermi level below 1.02 eV. The state that is given lies 1.09 eV above it.", "Al_Si–Y_Hf(+2) has a state in which atoms of the host have joined or left their sites to take the further holes, which isn't counted. It would lie under the less positive charges for a Fermi level below 1.17 eV.", "Al_Si(-5) has a state in which atoms of the host have left their sites to take the further electrons, which isn't counted. It would lie under the more positive charges for a Fermi level above 7.18 eV.", "Al_Si(-4) has a state in which atoms of the host have left their sites to take the further electrons, which isn't counted. It would lie under the more positive charges for a Fermi level above 7.15 eV.", "Al_Si(+2) has a state in which atoms of the host have joined or left their sites to take the further holes, which isn't counted. It would lie under the less positive charges for a Fermi level below 0.84 eV.", "As the cell gives it, Y_Hf would also take the charge -3 within 0.3 eV of the conduction band. That isn't counted, as those electrons may be the host's own, and so may those of any level as near to that band.", "Y_Hf(-3) has a state in which atoms of the host have left their sites to take the further electrons, which isn't counted. It would lie under the more positive charges for a Fermi level above 7.15 eV."]}, "run_times": ["search of many r²SCAN relaxations, four at a time, in the small cell, 11 runs (96 atoms): 1,179 to 2,716 s each on 16 vCPUs (AMD EPYC).", "r²SCAN relaxation, in the main cell, 49 runs: 76 to 763 s each on 8 vCPUs (AMD EPYC, Intel Xeon).", "HSE06 band edges, in the primitive cell (12 atoms): 20 s on 32 vCPUs (AMD EPYC).", "r²SCAN band edges, in the primitive cell, 2 runs (12 atoms): 6 to 15 s each on 32 vCPUs (AMD EPYC).", "HSE06 relaxation, in the main cell, 45 runs: 7 to 46 s each on one H100.", "r²SCAN relaxation, in the large cell, 6 runs: 5 to 14 s each on one H100.", "PBE0 relaxation, in the main cell, 6 runs: 6 to 22 s each on one H100.", "PBE0 band edges, in the primitive cell (12 atoms): 15 s on 32 vCPUs (AMD EPYC)."]}